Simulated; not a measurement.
{"formula": "Na2B2S5", "space_group": "Pnma", "property": "refractive index and optical absorption", "method": {"name": "r²SCAN by independent particles, moved to HSE06's gap, without excitons, local fields, phonons or spin–orbit coupling", "program": "dft", "known_error": "In our tests on 54 crystals with direct gaps over 1.2 eV, it missed the refractive index measured below the gap by 3% on average, while Abbe numbers were about a quarter too high, and absorption near the edge was often only half the measured."}, "notes": ["Local fields, which are strong in a molecule or a molecular ion, would lower the index most along its bonds, and can halve the birefringence.", "The onsets share the error of HSE06's gap. In our tests on 150 semiconductors to which it gave 1 to 4 eV, HSE06 missed the measured gap by 0.3 eV on average, and was up to about 1 eV too narrow in ionic ones.", "Coordinates of k are in the reciprocal axes of the conventional cell.", "The remaining notes are on the crystal's structure and ground state.", "The gap in r²SCAN is typically 20 to 30% too narrow, by our tests."], "structure": {"cell": {"a": 12.518, "b": 7.447, "c": 8.314}, "sites": [["Na", "8d", 0.1661, 0.004, 0.0016], ["B", "4c", 0.0147, 0.25, 0.2913], ["B", "4c", 0.1227, 0.25, 0.5941], ["S", "4c", 0.1492, 0.25, 0.3775], ["S", "4c", 0.2283, 0.25, 0.7361], ["S", "4c", 0.4049, 0.25, 0.0657], ["S", "4c", 0.4845, 0.25, 0.8449], ["S", "4c", 0.4935, 0.25, 0.4193]], "relaxed_in": "r²SCAN", "starting_structure": "a measured one from the Crystallography Open Database"}, "values": {"refractive_index_at_long_wavelengths": 2.0, "electronic_permittivity": 4.0, "refractive_index_at_589_nm": 2.07, "refractive_index_at_589_nm_by_polarisation": {"along a": 2.15, "along b": 1.78, "along c": 2.26}, "birefringence_at_long_wavelengths": 0.427, "birefringence_at_589_nm": 0.483, "abbe_number": 18, "onset_of_direct_absorption_at_1_per_μm_eV": 3.93, "onset_above_band_gap_eV": 0.22, "onset_of_direct_absorption_at_10_per_μm_eV": 4.15, "direct_absorption_at_589_nm_per_μm": 0, "efficiency_of_an_ideal_solar_cell_0.5_μm_thick_by_direct_absorption_percent": 0.1}, "ground_state": {"method": "r²SCAN", "program": "dft", "energy_above_hull_meV_per_atom": 0, "magnetic_order": "none"}, "notes_on_the_results": {"notes": ["Every transition is moved up by 0.81 eV, which makes the least direct gap 3.72 eV, as in HSE06. That is also its band gap, to within 0.02 eV.", "The transition across r²SCAN's least direct gap, at the zone-boundary point k = (0, 0, 0.5), is forbidden or nearly so: its Kane energy 2|p|²/m is under 0.01 eV. The first transition at that point whose mean Kane energy is 1 eV or more lies 0.89 eV higher.", "Some polarisation reaches 1 per μm at 3.81 eV, and at 3.95 eV all of them do, a spread of 0.14 eV. By axis, it is first reached at 3.95 eV along a, 3.81 eV along b and 3.94 eV along c.", "Up to 11 eV, the mean ε₂, smoothed, has peaks of 4.6 at 5.3 eV, 4.4 at 6.9 eV and 6.5 at 8.9 eV."]}, "run_times": {"this_property": ["HSE06 single point with band energies (36 atoms, 18 k-points, bands at 8 k-points): 50 s on 32 vCPUs (AMD EPYC).", "r²SCAN single point with independent-particle optics, 2 runs (36 atoms, 24 k-points): 20 s (1 k-point for the optics, 67 empty bands) and 5.6 min (146 empty bands) on 16 vCPUs (AMD EPYC).", "Together these used 2.0 vCPU-hours."]}}